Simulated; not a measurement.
{"formula": "Mo2Co", "space_group": "I4/mcm", "property": "magnetocrystalline anisotropy and orbital moments", "method": {"name": "r²SCAN with spin–orbit coupling, in the projected form, by second variation, summed by tetrahedra", "program": "dft", "known_error": "On 20 ferromagnetic metals in our tests, given their measured structures and orders, it had the measured easy direction for 16 and the anisotropy constant within a factor of two for 10, but another order can reverse its sign. r²SCAN has no unique form for spins that can tilt. On 60 random magnets with small cells, in the DFT code but with smearing, older PAW data and coarser k-meshes, the spin–orbit part in its multicollinear form, which we trust less, differed from the projected form's by a median of 21%, and had the other sign for 6. In the projected form, second variation came within 10% of self-consistent runs for 56 of the 58 of those that had both."}, "notes": ["The anisotropy is for 0 K, and includes the dipolar energy. We haven't tested the orbital moments against measurements.", "The remaining notes are on the crystal's structure and ground state.", "r²SCAN puts the magnetic metals Cr, Fe and Co too low in energy beside many of their compounds, so one that has been made can seem unstable, most of all where that element is among its competing phases."], "caution": "The crystal's structure or ground state is in some doubt; see the notes after the results.", "structure": {"cell": {"a": 5.901, "c": 4.789}, "sites": [["Mo", "8h", 0.1567, 0.6567, 0], ["Co", "4a", 0, 0, 0.25]], "relaxed_in": "r²SCAN", "starting_structure": "a calculated one from the Alexandria database"}, "values": {"anisotropy_constant_MJ_per_m3": 0.99, "anisotropy_energy_meV_per_magnetic_atom": 0.26, "easy_axis": "c", "direction_is_clear_of_the_k_point_error": true, "orbital_moments_μB": {"spins along c": {"Co": 0.053}, "spins along a": {"Co": 0.044}}}, "ground_state": {"method": "r²SCAN", "program": "dft", "energy_above_hull_meV_per_atom": 126, "magnetic_order": "antiferromagnetic"}, "notes_on_the_results": {"notes": ["In the calculated order, spins are opposed in all of the Co–Co pairs at 2.39 Å. The real crystal's pattern can be another.", "Spin–orbit coupling is added to the collinear state by second variation. In r²SCAN the spin moments within atomic spheres are Co ±0.81 μB.", "The easy axis is c. Spins at right angles to it, along a, cost 0.257 meV per magnetic atom more, so K = 0.99 MJ/m³, to within about 0.03 from the k-points and how they are summed.", "In meV per magnetic atom, the energy along a less that along c is made of +0.249 from spin–orbit coupling in second variation with smearing, +0.014 from removing the smearing and −0.007 from the dipolar fields between the atoms (without a sample's shape). Half the change in each element's spin–orbit energy is Mo +0.156, Co +0.084. That splits what two elements cause together equally between them, and would add up to the first part if second order were exact.", "Orbital moments are means over a site's atoms, projected on orthogonalised (Löwdin) atomic orbitals, in second variation, and positive where parallel to the atom's spin.", "The dipolar part is summed over the spin density of the run without spin–orbit coupling. It leaves out each atom's field on itself, taking an atom to be all the points that lie nearest to it.", "In its projected form, r²SCAN sees the spin density only along the direction that is being tested, so a tilt of the spins away from that direction has no exchange field.", "The finest k-mesh has 2,000 points. The directions' energies are summed on it by tetrahedra, which have no smearing but converge more slowly with the k-mesh. The density, the spin and orbital moments and the elements' shares have a Gaussian smearing of 0.1 eV. The PAW data and the cutoff, of 561 eV, are the defaults of the DFT code.", "The remaining notes are on the crystal's structure and ground state.", "DFT often gives a metal weak moments that the real one lacks, so this one's may not be real."]}, "run_times": {"this_property": ["r²SCAN single point (12 atoms, 250 k-points, spin-polarised): 72 s on 4 vCPUs (Intel Xeon).", "NumPy and SciPy, dipolar sum over the spin density: 13 s on 4 vCPUs (Intel Xeon).", "r²SCAN single point with force-theorem magnetic anisotropy, continued from the converged state (12 atoms, 250 k-points, 2,000-point k-mesh for the non-self-consistent bands, spin-polarised): 9.8 min on 4 vCPUs (Intel Xeon).", "Together these used 45 vCPU-minutes."]}}